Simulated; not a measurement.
{"formula": "RaPb(BO3)2", "space_group": "R-3", "property": "electric field gradients and quadrupole couplings", "method": {"name": "r²SCAN", "program": "dft", "known_error": "In our tests on 74 crystals, 83 quadrupole couplings of various elements lay typically 10% from the measured ones, and within 25% four times in five, though small ones can be far off."}, "notes": ["The gradients are for atoms at rest. Vzz is the tensor's principal value of largest size. A coupling is the size of eQVzz/h, for the isotope's tabulated quadrupole moment Q (Stone, IAEA, INDC(NDS)-0833, 2021).", "Spin–orbit coupling is left out, which can move the gradients at and beside Pb. In our tests it moved some heavy elements' by next to nothing, and Bi's in Bi₂Se₃ by over half.", "We haven't compared a gradient at Ra and Pb with measurement, so the known error doesn't cover it.", "The remaining notes are on the crystal's structure and ground state.", "Nearly all the compounds of Ra from which the hull is built are copies of like elements' compounds, so a missing competing phase is likelier than usual.", "The gap in r²SCAN is typically 20 to 30% too narrow, by our tests."], "caution": "Some of these results are doubtful; see the notes after them.", "structure": {"cell": {"a": 5.152, "c": 18.582}, "sites": [["Ra", "3a", 0, 0, 0], ["Pb", "3b", 0, 0, 0.5], ["B", "6c", 0, 0, 0.2312], ["O", "18f", 0.044, 0.4297, 0.9022]], "relaxed_in": "r²SCAN", "starting_structure": "a guess, made by putting other elements into another crystal's structure, with its cell estimated from like compounds, by learned potentials and a fit to DFT's volumes"}, "values": {"sites": {"Ra": {"Vzz_1e21_V_per_m2": -28.1, "asymmetry": 0.0}, "Pb": {"Vzz_1e21_V_per_m2": 1.29, "asymmetry": 0.0}, "B": {"Vzz_1e21_V_per_m2": 2.69, "asymmetry": 0.0, "Vzz_axis": "along c", "isotope": "11B", "quadrupole_coupling_size_MHz": 2.64, "highest_NQR_line_MHz": 1.32}, "O": {"Vzz_1e21_V_per_m2": 8.19, "asymmetry": 0.92, "isotope": "17O", "quadrupole_coupling_size_MHz": 5.07, "highest_NQR_line_MHz": 1.36}}}, "ground_state": {"method": "r²SCAN", "program": "dft", "energy_above_hull_meV_per_atom": 0, "magnetic_order": "none"}, "notes_on_the_results": {"notes": ["By Löwdin's projections, B's p orbital along the axis of Vzz holds 0.52 electrons, and the two across it 0.64 each on average. These counts move charge from anions to cations, so they compare only between sites with like neighbours, and to about 0.03 electron. In our tests an imbalance of under 0.2 electron followed the gradient poorly.", "Where the asymmetry is near 1, Vzz's sign and axis say little."]}, "run_times": {"this_property": ["r²SCAN single point with electric field gradients (10 atoms, 245 k-points): 16 s on 4 vCPUs (Intel Xeon).", "r²SCAN single point (10 atoms, 245 k-points): 20 s on 4 vCPUs (Intel Xeon).", "Together these used 2.4 vCPU-minutes."]}}